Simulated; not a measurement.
{"formula": "Sr5CaSb4", "space_group": "C2/m", "property": "lattice thermal conductivity", "of": {"temperature_K": 300}, "method": {"name": "harmonic phonons by finite displacements in r²SCAN+rVV10", "program": "Our DFT code for the forces and phonopy 4.13 for the interpolation, with our own scripts for the force constants and sums", "known_error": "In our tests of r²SCAN, 11 of 136 crystals with a measured structure had an imaginary mode, and in 7 crystals whose lowest mode was at 20i to 73i cm⁻¹, VASP's lay within 9 cm⁻¹ of it."}, "notes": ["The values leave out spin–orbit coupling."], "caution": "Some of these results are doubtful; see the notes after them.", "structure": {"cell": {"a": 17.599, "b": 5.272, "c": 8.155, "beta": 91.76}, "sites": [["Sr", "2a", 0, 0, 0], ["Sr", "4i", 0.3386, 0, -0.0079], ["Sr", "4i", 0.3429, 0, 0.5171], ["Ca", "2c", 0, 0, 0.5], ["Sb", "4i", 0.1892, 0, 0.2478], ["Sb", "4i", 0.4807, 0, 0.2565]], "relaxed_in": "r²SCAN+rVV10", "starting_structure": "a calculated one from the Alexandria database"}, "values": {"conductivity_W_per_m_K": null}, "ground_state": {"method": "r²SCAN+rVV10", "program": "our DFT code", "energy_above_hull_meV_per_atom": 94, "magnetic_order": "none"}, "notes_on_the_results": {"notes": ["No conductivity was calculated, since the Boltzmann equation needs every phonon to be real.", "With so small a gap the electrons are smeared by 0.15 eV, as a metal's are, which can put some of them across it.", "There are imaginary modes at 3 of the 6 wavevectors that were calculated. The lowest calculated mode is 40i cm⁻¹ at Γ. It has 56% of its kinetic energy on Sr, 24% on Ca and 19% on Sb. Ca moves furthest. So the crystal would distort at 0 K, unless zero-point motion prevents it. Heat can make such a structure stable, which harmonic phonons can't show.", "The remaining notes are on the crystal's structure and ground state.", "In r²SCAN+rVV10, a gap as narrow as this crystal's is often half the real one, or less."]}, "run_times": {"this_property": ["Our DFT code, r²SCAN+rVV10 single point, 91 runs: from 15 s (10 atoms, 192 k-points) to 3.0 min (20 atoms, 96 k-points) on 16 vCPUs, summing to 2.1 h.", "phonopy, phonon spectrum and thermal properties from given force constants (10 atoms): 2 s on 4 vCPUs (AMD EPYC).", "phonopy, phonon density of states from given force constants (10 atoms): 2 s on 4 vCPUs (AMD EPYC).", "Together these used 34 vCPU-hours."]}}